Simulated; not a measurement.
{"formula": "Ba2GeS4", "space_group": "P2_1/m", "property": "band gap under pressure", "method": {"name": "r²SCAN+rVV10, from cells of slightly less and more volume with the shape and atoms relaxed, at 0 K", "program": "dft", "known_error": "In our tests of r²SCAN on nine mostly stiff crystals without moments, the gap's dE/d ln V was on average 1.0 eV from the measured one and its dE/dP 7 meV per GPa, though a soft crystal's error per GPa can be many times that."}, "notes": ["The remaining notes are on the crystal's structure and ground state.", "The gap in r²SCAN+rVV10 is typically 20 to 30% too narrow, by our tests."], "structure": {"cell": {"a": 6.7, "b": 6.789, "c": 8.904, "beta": 109.34}, "sites": [["Ba", "2e", 0.208, 0.25, 0.0417], ["Ba", "2e", 0.2944, 0.25, 0.5795], ["Ge", "2e", 0.7954, 0.25, 0.2143], ["S", "2e", 0.5838, 0.25, 0.3594], ["S", "2e", 0.6386, 0.25, 0.951], ["S", "4f", -0.008, 0.0061, 0.7241]], "relaxed_in": "r²SCAN+rVV10", "starting_structure": "a calculated one from the Open Quantum Materials Database"}, "values": {"gap_slope_with_pressure_meV_per_GPa": -31.6, "gap_slope_with_log_volume_eV": 1.06, "least_direct_gap_slope_with_log_volume_eV": 1.06, "hydrostatic_bulk_modulus_GPa": 33.4}, "ground_state": {"method": "r²SCAN+rVV10", "program": "dft", "energy_above_hull_meV_per_atom": 0, "band_gap_eV": 2.82, "magnetic_order": "none"}, "notes_on_the_results": {"notes": ["With 2% less and more volume (steps of 0.02 in ln V), and the shape and atoms relaxed, the pressure changes by +0.70 and −0.63 GPa, which is a bulk modulus of 33.4 GPa. Each 1% of volume changes a by 0.51%, b by 0.31% and c by 0.11%, and the angles too.", "The r²SCAN+rVV10 gap changes by −23 meV when squeezed and by +20 meV when stretched, so dE/d ln V is 1.06 eV and dE/dP is −31.6 meV per GPa.", "The gap stays direct, so the least direct gap has nearly the same slope."]}, "run_times": {"this_property": ["r²SCAN+rVV10 relaxation in a fixed cell, 7 runs (14 atoms, 96 k-points): from 13 s (3 steps) to 23 s (5 steps) on 16 vCPUs (AMD EPYC), summing to 2.1 min.", "r²SCAN+rVV10 single point with band energies, 3 runs (14 atoms, 24 k-points, bands at 49 k-points): 9 to 11 s each on 16 vCPUs (AMD EPYC), summing to 29 s.", "Together these used 42 vCPU-minutes."]}}